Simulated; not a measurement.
{"formula": "YAl6Si18O2N30", "space_group": "P1", "property": "Bader charges", "method": {"name": "r²SCAN, with Bader's analysis of the density", "program": "our DFT code", "known_error": "In our tests on over 100 crystals, our DFT code's and VASP's mean charges of an element differed by 0.01 e in the median, and by about 0.3 e at most, in perchlorates, where our DFT code's match a calculation with all the electrons."}, "notes": ["Sites are numbered by element in the order of the structure's list, and are given only where an element's atoms differ by 0.05 e or more.", "A Bader charge is not an oxidation state: in a salt it's usually smaller, and in an alloy it also counts how the atoms share the space.", "Our own script averages the atoms' charges, and gives any maximum of the density on a bond between two like atoms of a non-metal or metalloid to those atoms.", "The remaining notes are on the crystal's structure and ground state.", "r²SCAN can choose the wrong magnetic order, or give one to a crystal that really has none."], "caution": "The crystal's structure or ground state is in some doubt; see the notes after the results.", "structure": {"cell": {"a": 7.883, "b": 7.881, "c": 11.339, "alpha": 89.58, "beta": 89.95, "gamma": 60.38}, "sites": [["Y", "1a", 0.0011, -0.001, 0.0013], ["Al", "1a", 0.0971, 0.7656, 0.7327], ["Al", "1a", 0.1846, 0.5798, 0.9859], ["Al", "1a", 0.4154, 0.7617, 0.8794], ["Al", "1a", 0.5085, 0.5881, 0.1375], ["Al", "1a", 0.7562, 0.8449, 0.8818], ["Al", "1a", 0.7562, 0.8422, 0.3888], ["Si", "1a", 0.1068, 0.7504, 0.2464], ["Si", "1a", 0.1447, 0.1191, 0.7361], ["Si", "1a", 0.1603, 0.1072, 0.2423], ["Si", "1a", 0.1774, 0.5883, 0.4878], ["Si", "1a", 0.2384, 0.1922, 0.491], ["Si", "1a", 0.2468, 0.1922, 0.9874], ["Si", "1a", 0.4174, 0.7634, 0.3813], ["Si", "1a", 0.5091, 0.5883, 0.6376], ["Si", "1a", 0.5757, 0.9409, 0.6354], ["Si", "1a", 0.5856, 0.2452, 0.9892], ["Si", "1a", 0.5873, 0.2427, 0.4887], ["Si", "1a", 0.5885, 0.9358, 0.135], ["Si", "1a", 0.7467, 0.1626, 0.2396], ["Si", "1a", 0.7498, 0.1645, 0.7322], ["Si", "1a", 0.8352, 0.4171, 0.3845], ["Si", "1a", 0.8429, 0.4227, 0.8842], ["Si", "1a", 0.9208, 0.5147, 0.63], ["Si", "1a", 0.9311, 0.5119, 0.1378], ["O", "1a", 0.3409, 0.6881, 0.0126], ["O", "1a", 0.3581, 0.6689, 0.506], ["N", "1a", 0.0055, 0.0072, 0.2095], ["N", "1a", 0.0162, 0.7559, 0.8837], ["N", "1a", 0.0244, 0.7224, 0.3785], ["N", "1a", 0.0558, 0.6282, 0.6171], ["N", "1a", 0.0648, 0.6309, 0.1332], ["N", "1a", 0.2487, 0.0347, 0.88], ["N", "1a", 0.2785, 0.0199, 0.3787], ["N", "1a", 0.3185, 0.0711, 0.6267], ["N", "1a", 0.3252, 0.0616, 0.1232], ["N", "1a", 0.3372, 0.3452, 0.4615], ["N", "1a", 0.3473, 0.6843, 0.2633], ["N", "1a", 0.3504, 0.3296, 0.9543], ["N", "1a", 0.358, 0.6762, 0.7488], ["N", "1a", 0.6241, 0.3392, 0.62], ["N", "1a", 0.6424, 0.3205, 0.1195], ["N", "1a", 0.6535, 0.0051, 0.5122], ["N", "1a", 0.6594, 0.0076, 0.7537], ["N", "1a", 0.6651, 0.6635, 0.3833], ["N", "1a", 0.6662, -0.0005, 0.2562], ["N", "1a", 0.6676, 0.6829, 0.6333], ["N", "1a", 0.679, 0.0001, 0.0142], ["N", "1a", 0.6771, 0.663, 0.8968], ["N", "1a", 0.6821, 0.6824, 0.1298], ["N", "1a", 0.7181, 0.2786, 0.3743], ["N", "1a", 0.7349, 0.2695, 0.8789], ["N", "1a", 0.9848, 0.3543, 0.2578], ["N", "1a", 0.9808, 0.3705, 0.7569], ["N", "1a", 0.9876, 0.3609, 0.5057], ["N", "1a", 0.9933, 0.0304, 0.7043], ["N", "1a", 0.9963, 0.3568, 0.0104]], "relaxed_in": "r²SCAN", "starting_structure": "a calculated one from the Materials Project"}, "values": {"mean_charges_e": {"Y": 2.1, "Al": 2.52, "Si": 3.19, "O": -1.73, "N": -2.37}, "charges_of_unlike_sites_e": {"N1": -2.36, "N2": -2.35, "N3": -2.41, "N4": -2.41, "N5": -2.4, "N6": -2.38, "N7": -2.38, "N8": -2.39, "N9": -2.38, "N10": -2.39, "N11": -2.41, "N12": -2.42, "N13": -2.4, "N14": -2.39, "N15": -2.4, "N16": -2.41, "N17": -2.41, "N18": -2.33, "N19": -2.39, "N20": -2.35, "N21": -2.39, "N22": -2.13, "N23": -2.15, "N24": -2.4, "N25": -2.37, "N26": -2.39, "N27": -2.4, "N28": -2.39, "N29": -2.4, "N30": -2.39}, "mean_basin_volumes_Å3": {"Y": 12.6, "Al": 3.6, "Si": 3.2, "O": 13.6, "N": 16.4}}, "ground_state": {"method": "r²SCAN", "program": "our DFT code", "energy_above_hull_meV_per_atom": 101, "magnetic_order": "antiferromagnetic"}, "notes_on_the_results": {"notes": ["The remaining notes are on the crystal's structure and ground state.", "In r²SCAN, a gap as narrow as this crystal's is often half the real one, or less."]}, "run_times": {"this_property": ["Our DFT code, r²SCAN single point with Bader charges (114 atoms, 98 k-points, spin-polarised): 13 min on 32 vCPUs (AMD EPYC)."]}}